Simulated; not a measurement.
{"material": "amorphous Lu₀.₈Hf₀.₂O₁.₆ on monolayer WS₂", "family": "amorphous insulators on monolayer channels", "design": {"channel": "WS2", "host": "Lu", "guest": "Hf", "share": 0.2, "nitrogen": 0}, "what": "one periodic stack of amorphous Lu₀.₈Hf₀.₂O₁.₆ and monolayer WS₂, with two interfaces", "formula": "Hf8Lu32W12H8O68S24", "method": "A stack is periodic, with one perfect trigonal prismatic sheet of 12 formula units between the two faces of a film of the insulator. The film was melted and quenched alone by the learned potential PET-MAD, with every mass set to 25 u, and four hydrogens on each face, which extra anions balance (two H₂O in an oxide). Restraints kept it within 21 Å, the anions apart, and each hydrogen on an anion near its face. That potential, with D3's dispersion, laid the sheet on the film and set the stack's height. Then r²SCAN+rVV10 relaxed its atoms for up to about eight steps at Γ, and r²SCAN at one other k-point lined up the sheet and the film's middle by the potentials at their atoms. The insulator's edges are medians over 6 cells of the glass alone, which PET-MAD quenched and r²SCAN relaxed. They are from PBE0 with 1/ε∞ of exact exchange, in one snapshot of PET-MAD's zero-point and 300 K vibrations. The sheet is cut from the 2H crystal, as r²SCAN+rVV10 relaxes that. Its edges are the free sheet's in HSE06, each moved as spin–orbit coupling moves r²SCAN's. The code is our DFT code, but for the crystal, the spin–orbit shifts and the glass's ε∞, which are VASP's.", "check_against_measurements": {"summary": "This method failed its check, against 20 barriers for holes by photoemission on MoS₂ and WS₂ of one or more layers. A change of insulator was 1.31 eV off (root mean square), where 0.5 was allowed and predicting no change gives 1.28. The values were 1.0 eV off, and the worst, one each of TiO₂ and ZnO, 2.5 eV. Three changes of channel on silica were 0.95 eV off, against 0.57. Six conduction edges by internal photoemission were from 0.4 eV too low to 1.4 eV too high. These figures are from before hydrogen was tethered to the anions in the melt. The channel's gap, which the barrier for electrons subtracts, is unchecked, as are the density, the permittivity and the bonds.", "properties": {}}, "caveats": ["The barriers rest on the dipoles of the film's faces, which the potential and the assumed amount of hydrogen set, and the standard errors leave that out. The potential feels no long-range field, and nothing keeps a film unpolarised. So a stack's barriers are for the film's middle, between faces whose own can differ by 2 eV. An insulator that is grown on a sheet may meet it quite differently, and its screening of the sheet's gap isn't included.", "A stack has a gap if r²SCAN gives it over 0.3 eV at its one k-point. The others are averaged in, and the mean is unsound if they are the majority.", "By our own rule, a cell is partly crystallised if its cations' strongest Bragg peak is over half a perfect crystal's. Glassy ones have 0.15 to 0.4 of it, and some lie between.", "The hybrid's gaps of these glasses can miss those of real films by about 2 eV either way. Silica's is 9.9 eV against a measured 8.9 (Afanas'ev and Stesmans, 2000).", "The quick quench leaves defects in some films, such as molecules of water, or silicon with under four anions."], "this_stack": {"electron_barrier_ev": 3.06, "hole_barrier_ev": 0.664, "r2scan_gap_at_one_k_point_ev": 1.735}, "mean_of_all_stacks": {"electron_barrier_ev": 2.719, "hole_barrier_ev": 1.005, "percent_with_a_gap": 100.0}, "partly_crystallised": false, "strongest_bragg_peak_of_the_cations": 0.487, "closest_pair_across_without_hydrogen": {"atoms": "S–O", "angstrom": 2.78}, "hydrogens_on_no_anion": 0, "oxygens_with_two_or_more_hydrogens": 0, "quench_ps": 14.1, "structure_from_learned_potential": {"lattice_angstrom": [[10.97, 0.0, 0.0], [-5.485, 9.5, 0.0], [0.0, 0.0, 22.663]], "sites_fractional": [["W", 0.1843, 0.6747, 0.0632], ["S", 0.8495, 0.3393, 0.9954], ["S", 0.8508, 0.3417, 0.1325], ["W", 0.3501, 0.0087, 0.0647], ["S", 0.0162, 0.675, 0.9945], ["S", 0.0173, 0.673, 0.131], ["W", 0.1836, 0.1747, 0.0639], ["S", 0.8527, 0.8462, 0.996], ["S", 0.849, 0.8405, 0.1323], ["W", 0.3501, 0.5081, 0.0628], ["S", 0.016, 0.1742, 0.9953], ["S", 0.0176, 0.1764, 0.1332], ["W", 0.5166, 0.8421, 0.0645], ["S", 0.1829, 0.5082, 0.9941], ["S", 0.1841, 0.5083, 0.1318], ["W", 0.514, 0.3393, 0.0634], ["S", 0.1845, 0.0081, 0.9952], ["S", 0.1828, 0.0087, 0.1334], ["W", 0.6828, 0.6758, 0.0627], ["S", 0.3489, 0.3402, 0.9937], ["S", 0.3496, 0.3425, 0.1324], ["W", 0.85, 0.0098, 0.065], ["S", 0.5169, 0.6764, 0.9941], ["S", 0.5169, 0.6745, 0.1318], ["W", 0.6825, 0.1744, 0.0649], ["S", 0.3506, 0.8428, 0.995], ["S", 0.3488, 0.8409, 0.1337], ["W", 0.8499, 0.5068, 0.0631], ["S", 0.5168, 0.1736, 0.9952], ["S", 0.5166, 0.1766, 0.1336], ["W", 0.0181, 0.8423, 0.0639], ["S", 0.6821, 0.5054, 0.9952], ["S", 0.6814, 0.509, 0.1302], ["W", 0.0174, 0.3417, 0.0636], ["S", 0.6834, 0.0089, 0.9962], ["S", 0.683, 0.0085, 0.1342], ["O", 0.9423, 0.8083, 0.538], ["Lu", 0.5334, 0.566, 0.5393], ["Lu", 0.5872, 0.0443, 0.6476], ["Lu", 0.8421, 0.7394, 0.4509], ["O", 0.8482, 0.9424, 0.7661], ["Lu", 0.9362, 0.0794, 0.435], ["O", 0.0015, 0.8008, 0.2476], ["O", 0.1138, 0.5842, 0.712], ["Lu", 0.9472, 0.1224, 0.6929], ["O", 0.4042, 0.0275, 0.6947], ["O", 0.9341, 0.6061, 0.4587], ["O", 0.3495, 0.4721, 0.3564], ["O", 0.3143, 0.2089, 0.6047], ["Lu", 0.1641, 0.75, 0.433], ["Lu", 0.8104, 0.5377, 0.8345], ["O", 0.3849, 0.8779, 0.4648], ["Hf", 0.6553, 0.9233, 0.789], ["O", 0.7564, 0.6788, 0.8864], ["O", 0.4551, 0.8432, 0.3313], ["O", 0.2275, 0.0899, 0.2895], ["O", 0.6588, 0.6465, 0.7239], ["O", 0.6717, 0.0084, 0.4217], ["Lu", 0.6475, 0.481, 0.665], ["O", 0.3899, 0.0753, 0.375], ["O", 0.3534, 0.0936, 0.8104], ["Lu", 0.1727, 0.8722, 0.8209], ["Lu", 0.9033, 0.4318, 0.6871], ["O", 0.595, 0.6345, 0.439], ["Lu", 0.5842, 0.2693, 0.5581], ["O", 0.1303, 0.8678, 0.7283], ["O", 0.0172, 0.1138, 0.5279], ["O", 0.1621, 0.6754, 0.5209], ["O", 0.9233, 0.2785, 0.747], ["Lu", 0.2162, 0.4275, 0.4371], ["O", 0.3037, 0.4208, 0.8267], ["Lu", 0.862, 0.3908, 0.4318], ["Hf", 0.3288, 0.6352, 0.3194], ["Lu", 0.9843, 0.9102, 0.3277], ["O", 0.8139, 0.7091, 0.3512], ["O", 0.4056, 0.8014, 0.6412], ["Hf", 0.8636, 0.9235, 0.5705], ["Lu", 0.948, 0.2685, 0.5607], ["Lu", 0.1982, 0.5496, 0.7926], ["O", 0.4721, 0.5068, 0.6269], ["O", 0.1024, 0.0217, 0.8574], ["O", 0.6471, 0.2693, 0.6541], ["O", 0.7062, 0.2265, 0.3746], ["O", 0.7485, 0.4341, 0.75], ["Hf", 0.3445, 0.8205, 0.5557], ["O", 0.6892, 0.7574, 0.599], ["Lu", 0.8879, 0.8973, 0.8564], ["Lu", 0.5579, 0.8106, 0.457], ["O", 0.5478, 0.7289, 0.8193], ["Lu", 0.3568, 0.9675, 0.2989], ["O", 0.5739, 0.1071, 0.2716], ["O", 0.4399, 0.221, 0.4823], ["O", 0.3047, 0.7826, 0.7842], ["O", 0.4583, 0.7237, 0.5369], ["Lu", 0.211, 0.0291, 0.6593], ["Lu", 0.2445, 0.2021, 0.809], ["O", 0.7816, 0.3475, 0.8685], ["Lu", 0.9755, 0.6439, 0.5695], ["O", 0.4955, 0.0323, 0.5631], ["O", 0.1391, 0.8009, 0.3393], ["O", 0.0605, 0.6211, 0.848], ["Lu", 0.3405, 0.2367, 0.3645], ["O", 0.3186, 0.4155, 0.512], ["O", 0.7928, 0.0366, 0.86], ["O", 0.7748, 0.8903, 0.486], ["Hf", 0.8427, 0.2325, 0.8306], ["O", 0.0787, 0.2997, 0.6362], ["O", 0.512, 0.6525, 0.2761], ["Lu", 0.5356, 0.213, 0.7581], ["Hf", 0.0147, 0.6314, 0.2878], ["O", 0.877, 0.619, 0.6592], ["Hf", 0.2566, 0.7905, 0.6989], ["Lu", 0.5365, 0.1012, 0.4457], ["O", 0.1787, 0.2179, 0.4211], ["O", 0.9372, 0.7584, 0.8059], ["O", 0.6399, 0.9178, 0.7027], ["O", 0.0506, 0.3668, 0.858], ["O", 0.5484, 0.377, 0.3314], ["O", 0.9961, 0.3136, 0.4579], ["O", 0.1589, 0.1657, 0.7226], ["Lu", 0.2471, 0.1999, 0.5154], ["Lu", 0.895, 0.786, 0.7165], ["Lu", 0.6916, 0.3242, 0.2981], ["O", 0.5631, 0.4198, 0.8383], ["Hf", 0.4915, 0.536, 0.7861], ["Lu", 0.2846, 0.3562, 0.6668], ["O", 0.8067, 0.0822, 0.6105], ["O", 0.9775, 0.9558, 0.6488], ["O", 0.451, 0.3546, 0.7305], ["Lu", 0.6815, 0.0318, 0.3313], ["O", 0.2263, 0.6121, 0.3961], ["O", 0.8774, 0.0297, 0.3373], ["O", 0.3591, 0.5557, 0.7253], ["O", 0.1819, 0.6158, 0.2647], ["O", 0.7233, 0.2573, 0.4992], ["O", 0.9261, 0.4344, 0.5932], ["O", 0.0149, 0.9287, 0.4194], ["O", 0.828, 0.5029, 0.2405], ["O", 0.9105, 0.475, 0.3414], ["Lu", 0.5951, 0.5805, 0.3471], ["O", 0.6486, 0.1061, 0.7864], ["O", 0.1897, 0.8333, 0.6141], ["Lu", 0.5333, 0.7097, 0.6639], ["O", 0.6714, 0.4882, 0.5635], ["H", 0.9439, 0.7877, 0.2134], ["H", 0.799, 0.5249, 0.2038], ["H", 0.5431, 0.6935, 0.2375], ["H", 0.2125, 0.1123, 0.2499], ["H", 0.539, 0.4041, 0.8795], ["H", 0.6768, 0.6506, 0.9118], ["H", 0.0571, 0.5702, 0.8833], ["H", 0.1222, 0.3505, 0.876]]}, "structure_after_r2scan": {"lattice_angstrom": [[10.97, 0.0, 0.0], [-5.485, 9.5, 0.0], [0.0, 0.0, 22.663]], "sites_fractional": [["W", 0.1881, 0.6601, 0.0554], ["S", 0.8549, 0.3247, 0.9874], ["S", 0.8554, 0.3275, 0.1257], ["W", 0.3552, 0.9942, 0.0562], ["S", 0.0205, 0.66, 0.9864], ["S", 0.0217, 0.6596, 0.1243], ["W", 0.1879, 0.1599, 0.0553], ["S", 0.8568, 0.8308, 0.9863], ["S", 0.8533, 0.8266, 0.1238], ["W", 0.3542, 0.4934, 0.0547], ["S", 0.0212, 0.1611, 0.9863], ["S", 0.0222, 0.1607, 0.1253], ["W", 0.5211, 0.8277, 0.056], ["S", 0.1869, 0.4933, 0.9857], ["S", 0.1895, 0.4944, 0.1248], ["W", 0.52, 0.3256, 0.0546], ["S", 0.1896, 0.9934, 0.9865], ["S", 0.188, 0.9939, 0.1253], ["W", 0.6876, 0.6614, 0.054], ["S", 0.3534, 0.3259, 0.9852], ["S", 0.3545, 0.3272, 0.1242], ["W", 0.8546, 0.9955, 0.0559], ["S", 0.5201, 0.6616, 0.9857], ["S", 0.5215, 0.6599, 0.124], ["W", 0.688, 0.1606, 0.0567], ["S", 0.3548, 0.8278, 0.9865], ["S", 0.354, 0.8265, 0.1254], ["W", 0.8548, 0.4924, 0.0553], ["S", 0.522, 0.1593, 0.9861], ["S", 0.5212, 0.162, 0.1253], ["W", 0.0223, 0.8276, 0.0556], ["S", 0.6885, 0.4928, 0.9857], ["S", 0.6857, 0.4942, 0.1223], ["W", 0.0219, 0.3272, 0.0562], ["S", 0.687, 0.9944, 0.9871], ["S", 0.6876, 0.9936, 0.1259], ["O", 0.9367, 0.8086, 0.5398], ["Lu", 0.5329, 0.5763, 0.5452], ["Lu", 0.5898, 0.0517, 0.6437], ["Lu", 0.8374, 0.7418, 0.4519], ["O", 0.8377, 0.9376, 0.7667], ["Lu", 0.929, 0.0829, 0.4374], ["O", 0.99, 0.7951, 0.2464], ["O", 0.1307, 0.5961, 0.725], ["Lu", 0.9425, 0.1198, 0.695], ["O", 0.4033, 0.0315, 0.693], ["O", 0.9328, 0.6127, 0.4617], ["O", 0.3525, 0.4964, 0.3661], ["O", 0.325, 0.2159, 0.6056], ["Lu", 0.1603, 0.7591, 0.4343], ["Lu", 0.7945, 0.5363, 0.8319], ["O", 0.3822, 0.8715, 0.4652], ["Hf", 0.6425, 0.9356, 0.795], ["O", 0.7139, 0.6757, 0.8718], ["O", 0.4522, 0.8435, 0.334], ["O", 0.2228, 0.0927, 0.302], ["O", 0.6666, 0.6468, 0.7318], ["O", 0.6738, 0.0142, 0.4263], ["Lu", 0.6526, 0.4845, 0.6675], ["O", 0.3818, 0.0579, 0.3833], ["O", 0.3518, 0.0991, 0.8116], ["Lu", 0.1819, 0.8814, 0.8222], ["Lu", 0.9243, 0.4488, 0.6933], ["O", 0.5968, 0.6333, 0.4431], ["Lu", 0.5559, 0.2714, 0.5614], ["O", 0.132, 0.8724, 0.7298], ["O", 0.0092, 0.1144, 0.531], ["O", 0.1614, 0.6742, 0.5213], ["O", 0.8972, 0.2632, 0.7433], ["Lu", 0.2079, 0.4405, 0.4428], ["O", 0.3268, 0.4331, 0.8409], ["Lu", 0.853, 0.3953, 0.4362], ["Hf", 0.3191, 0.6383, 0.3216], ["Lu", 0.9787, 0.913, 0.3284], ["O", 0.8045, 0.7118, 0.3513], ["O", 0.4092, 0.8023, 0.6416], ["Hf", 0.8593, 0.9229, 0.5727], ["Lu", 0.9471, 0.273, 0.5656], ["Lu", 0.2552, 0.5984, 0.8032], ["O", 0.4744, 0.5165, 0.6328], ["O", 0.1017, 0.0249, 0.8589], ["O", 0.6332, 0.2691, 0.6524], ["O", 0.6966, 0.2273, 0.3783], ["O", 0.7488, 0.4299, 0.7508], ["Hf", 0.3438, 0.8187, 0.556], ["O", 0.6857, 0.764, 0.6059], ["Lu", 0.8872, 0.9021, 0.8537], ["Lu", 0.5546, 0.8079, 0.4549], ["O", 0.5165, 0.7309, 0.8173], ["Lu", 0.3483, 0.9703, 0.3039], ["O", 0.5635, 0.111, 0.2745], ["O", 0.416, 0.22, 0.4783], ["O", 0.3378, 0.8217, 0.7814], ["O", 0.4624, 0.7305, 0.5359], ["Lu", 0.2101, 0.0328, 0.66], ["Lu", 0.2451, 0.209, 0.8117], ["O", 0.8456, 0.3992, 0.8707], ["Lu", 0.9771, 0.6479, 0.5712], ["O", 0.4876, 0.035, 0.5597], ["O", 0.1295, 0.8038, 0.3393], ["O", 0.1391, 0.6692, 0.8614], ["Lu", 0.3442, 0.2281, 0.3858], ["O", 0.3132, 0.4277, 0.5178], ["O", 0.8031, 0.0491, 0.8604], ["O", 0.7692, 0.8898, 0.4888], ["Hf", 0.8572, 0.2483, 0.83], ["O", 0.0815, 0.298, 0.6384], ["O", 0.495, 0.6414, 0.2755], ["Lu", 0.5306, 0.2097, 0.757], ["Hf", 0.0055, 0.6297, 0.2904], ["O", 0.8818, 0.6244, 0.663], ["Hf", 0.2627, 0.8004, 0.6992], ["Lu", 0.534, 0.0972, 0.4534], ["O", 0.1696, 0.2306, 0.4262], ["O", 0.9423, 0.7547, 0.8115], ["O", 0.6339, 0.9359, 0.7096], ["O", 0.0716, 0.3601, 0.8426], ["O", 0.5339, 0.3733, 0.3391], ["O", 0.9853, 0.3171, 0.4644], ["O", 0.1586, 0.1676, 0.7251], ["Lu", 0.2342, 0.2122, 0.5216], ["Lu", 0.9013, 0.7908, 0.7195], ["Lu", 0.6804, 0.3274, 0.303], ["O", 0.5622, 0.3975, 0.8402], ["Hf", 0.5038, 0.5377, 0.7928], ["Lu", 0.2878, 0.3639, 0.6726], ["O", 0.8035, 0.0841, 0.6128], ["O", 0.9774, 0.9567, 0.6503], ["O", 0.4509, 0.3596, 0.7361], ["Lu", 0.6754, 0.0376, 0.3355], ["O", 0.2002, 0.6104, 0.394], ["O", 0.8692, 0.0317, 0.339], ["O", 0.3669, 0.5518, 0.7321], ["O", 0.1705, 0.6134, 0.265], ["O", 0.7054, 0.2711, 0.5021], ["O", 0.9389, 0.4445, 0.6003], ["O", 0.0098, 0.9339, 0.4196], ["O", 0.8233, 0.4935, 0.2392], ["O", 0.8935, 0.4773, 0.3443], ["Lu", 0.5829, 0.5794, 0.3505], ["O", 0.6428, 0.1199, 0.8029], ["O", 0.1889, 0.8341, 0.615], ["Lu", 0.5401, 0.7186, 0.6746], ["O", 0.6674, 0.4921, 0.5674], ["H", 0.9222, 0.7717, 0.2153], ["H", 0.7947, 0.5162, 0.2028], ["H", 0.5394, 0.7002, 0.2417], ["H", 0.2228, 0.1463, 0.2683], ["H", 0.5277, 0.3749, 0.8801], ["H", 0.6386, 0.6621, 0.8978], ["H", 0.0598, 0.5867, 0.879], ["H", 0.1633, 0.3729, 0.8555]]}, "definitions": "The barrier for holes is the channel's valence edge less the insulator's, and that for electrons is the insulator's conduction edge less the channel's. By our own rule, the glass's valence edge passes over one filled level for every 20 anions, which in oxides usually puts it 0.2 to 0.7 eV under the highest, and with nitrogen can put it further. Its conduction edge passes over up to as many empty levels that are spread over fewer than ten atoms.", "run_times": ["r²SCAN and HSE06 on the channel in our DFT code, 2 runs (3 to 12 atoms): 22 to 28 s each on 16 vCPUs (AMD EPYC, Intel Xeon).", "melt, quench and vibrations of the glass with PET-MAD, 6 runs (104 atoms): 2,492 to 2,646 s each on 4 vCPUs (AMD EPYC).", "r²SCAN relaxation of the glass in our DFT code, 6 runs (104 atoms): 141 to 782 s each on 16 vCPUs (AMD EPYC, Intel Xeon).", "levels of the glass in our DFT code, once with HSE06 and twice with dielectric-dependent PBE0, 6 runs (104 atoms): 577 to 1,160 s each on 16 vCPUs (AMD EPYC, Intel Xeon).", "melt and quench of the film with PET-MAD, 16 runs (116 atoms): 1,221 to 2,185 s each on 4 vCPUs (AMD EPYC, Intel Xeon).", "relaxation of the sheet on the film with PET-MAD and D3, 16 runs (152 atoms): 418 to 865 s each on 4 vCPUs (AMD EPYC).", "r²SCAN+rVV10 relaxation of the stack in our DFT code, 15 runs (152 atoms): 86 to 176 s each on 16 vCPUs (AMD EPYC).", "r²SCAN+rVV10 relaxation of the stack in our DFT code, with no result as it stopped with an error, 2 runs: 186 to 272 s each on 16 vCPUs (AMD EPYC)."]}